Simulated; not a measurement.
{"formula": "Rb6Si10O23", "space_group": "Amm2", "property": "Pockels effect", "method": {"name": "r²SCAN perturbation theory for χ⁽²⁾, the Raman tensors, the Born charges and the vibrations at Γ, in a clamped cell at 0 K and at low optical frequency", "program": "The DFT code, with our own scripts for combining those by Veithen, Gonze and Ghosez's formula", "known_error": "In our tests on ten bulk crystals with gaps over 1.5 eV in r²SCAN, a main entry was typically 16% from the measured one and 0.6 to 1.3 times it, but three or four times off against films of AlN and GaN, and other entries were rougher."}, "notes": ["r is in Voigt's notation, with x, y and z along a, b and c. Symmetry gives the entries that aren't listed, and all change sign in the inverted crystal.", "Each largest value is over all polarisations of the light and directions of the field. The field's sense, which isn't given, is the one that makes r positive, and its parts' signs follow that.", "A field E changes the refractive index n by −n³rE/2.", "The remaining notes are on the crystal's structure and ground state.", "The gap in r²SCAN is typically 20 to 30% too narrow, by our tests."], "caution": "Some of these results are doubtful; see the notes after them.", "structure": {"cell": {"a": 8.06, "b": 16.308, "c": 9.344}, "sites": [["Rb", "2a", 0, 0, 0], ["Rb", "2b", 0.5, 0, 0.0076], ["Rb", "4d", 0, 0.1215, 0.6356], ["Rb", "4e", 0.5, 0.1189, 0.6487], ["Si", "4c", 0.1997, 0, 0.3559], ["Si", "8f", 0.1906, 0.1955, 0.9734], ["Si", "8f", 0.3119, 0.1731, 0.2745], ["O", "2a", 0, 0, 0.3256], ["O", "4c", 0.2481, 0, 0.5184], ["O", "4d", 0, 0.1872, 0.0346], ["O", "4e", 0.5, 0.1854, 0.3337], ["O", "8f", 0.1906, 0.2147, 0.3906], ["O", "8f", 0.2493, 0.1208, 0.881], ["O", "8f", 0.2705, 0.077, 0.2582], ["O", "8f", 0.2999, 0.2159, 0.1191]], "relaxed_in": "r²SCAN", "starting_structure": "a measured one from the Crystallography Open Database"}, "values": {"largest_r_pm_per_V": 1.65, "largest_n3r_pm_per_V": 6.03, "largest_n3r_over_the_permittivity_along_the_field_pm_per_V": 0.95, "of_the_largest_r": {"light_polarised": "at θ = 41° from z and φ = 90° from x", "field": "at θ = 81° from z and φ = −90° from x", "electrons_part_pm_per_V": 0.43, "ions_part_pm_per_V": 1.22, "clamped_permittivity_along_the_field": 6.37, "vibrations_that_give_most": [{"frequency_cm-1": 109, "part_pm_per_V": 0.32, "kinetic_energy": "70% on Rb and 21% on O"}, {"frequency_cm-1": 74, "part_pm_per_V": 0.26, "kinetic_energy": "75% on Rb and 18% on O"}, {"frequency_cm-1": 36, "part_pm_per_V": 0.25, "kinetic_energy": "77% on O and 15% on Rb"}]}, "of_the_largest_n3r_over_the_permittivity": {"light_polarised": "at θ = 38° from z and φ = 90° from x", "field": "at θ = 72° from z and φ = −90° from x", "refractive_index": 1.542, "r_pm_per_V": 1.64, "electrons_part_pm_per_V": 0.42, "ions_part_pm_per_V": 1.22, "clamped_permittivity_along_the_field": 6.33, "vibrations_that_give_most": [{"frequency_cm-1": 109, "part_pm_per_V": 0.31, "kinetic_energy": "70% on Rb and 21% on O"}, {"frequency_cm-1": 74, "part_pm_per_V": 0.24, "kinetic_energy": "75% on Rb and 18% on O"}]}, "r_pm_per_V": {"r42": 1.64, "r33": -1.4, "r23": 1.21, "r51": -0.3, "r13": -0.17}, "electrons_parts_pm_per_V": {"r42": 0.44, "r33": -0.33, "r23": 0.44, "r51": -0.18, "r13": -0.18}, "ions_parts_pm_per_V": {"r42": 1.2, "r33": -1.07, "r23": 0.78, "r51": -0.12, "r13": 0.02}, "refractive_indices_for_light_polarised": {"along a": 1.537, "along b": 1.543, "along c": 1.541}}, "ground_state": {"method": "r²SCAN", "program": "dft", "energy_above_hull_meV_per_atom": 0, "magnetic_order": "none"}, "notes_on_the_results": {"notes": ["The electrons' response keeps r²SCAN's own gap, which is about 5.1 eV on its k-mesh, though a mesh can miss the band edges. The cell is clamped, as above its acoustic resonances, so the part that a piezoelectric strain adds is left out.", "With the force constants stiffer by an assumed error of 0.06 eV/Å², the largest r would be about 1.51 pm/V. With them as much softer, it could change far more.", "The product n³r is largest for about the same light and field as r.", "With the force constants stiffer by an assumed error of 0.06 eV/Å², the r in the largest n³r over the permittivity would be about 1.51 pm/V. With them as much softer, it could change far more."]}, "run_times": {"this_property": ["r²SCAN DFPT Raman tensors and χ⁽²⁾ with their ground state (39 atoms, 2×2×2 k-mesh, 3×3×3 k-mesh for the density and further k-points of its own for the field's response): 3.0 min on 16 vCPUs (AMD EPYC).", "r²SCAN DFPT Γ-point phonons, permittivity and Born charges with their ground state (39 atoms, 16 k-points, further k-points of its own for the field's response): 7.1 min on 4 vCPUs (Intel Xeon Platinum 8124M).", "Together these used 77 vCPU-minutes."]}}